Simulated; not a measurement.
{"formula": "C17H14N2O", "space_group": "P-1", "property": "relaxed structure and formation energy", "method": {"name": "r²SCAN+rVV10", "program": "dft", "known_error": "On molecular and organic crystals with hydrogen in our tests, none with a Hubbard U, it put 14 formation energies 0.1 eV per atom below their measured enthalpies, and made volumes 5% too small, on average. Its competing phases and elements may have used any of our builds. Put on one zero, their energies agreed within 0.13 meV per atom in nine of ten, but about one magnetic run in fifty ended in another state."}, "notes": ["The hull is built from a list of measured and predicted phases of these elements, in the same method. Most of those were relaxed by a learned potential and then loosely by DFT, which in a few left the potential's cell as it was.", "The formation energy leaves out zero-point energy, which matters with so much hydrogen.", "The cohesive energy is relative to free atoms, and not to free molecules.", "An organic compound can lie far above the hull and still keep, since its bonds change only over high barriers.", "The groups are judged by their atoms' distances, and leave out bonds to metals.", "A label such as C1 counts that element's sites, in the structure's order.", "The formation energy is relative to graphite, H₂ molecules, O₂ molecules and N₂ molecules.", "Our list of phases has no other structure of this formula, so none was compared.", "In a crystal of molecules, the gap in r²SCAN+rVV10 was typically 35 to 45% narrower than by G₀W₀ in our tests."], "values": {"formation_energy_eV_per_atom": -0.033, "energy_above_hull_meV_per_atom": 205, "cohesive_energy_eV_per_atom": 5.22, "band_gap_eV": 3.39, "gap_is_direct": false, "least_direct_gap_eV": 3.42, "density_g_per_cm3": 1.35, "volume_Å3_per_atom": 9.5, "magnetic_order": "none", "covalent_groups_of_non_metals_per_formula_unit": {"C17H14N2O": 1}, "dimensions_of_bonding": 0, "is_polar": false, "nearest_neighbours_Å": {"C–H": 1.08, "C–N": 1.16, "C–O": 1.35, "C–C": 1.38}, "neighbours": {"C1, C4 and C10": "2 C at 1.39 to 1.48 Å and 1 N at 1.37 to 1.42 Å", "C2, C8, C11, C12, C13, C14, C16 and C17": "1 H at 1.08 Å and 2 C at 1.38 to 1.40 Å (C–C–C 117 to 121°)", "C3 and C5": "3 C at 1.39 to 1.44 Å", "C6": "3 H at 1.09 Å and 1 O at 1.42 Å", "C7": "1 N at 1.16 Å and 1 C at 1.40 Å (N–C–C 178°)", "C9": "3 H at 1.09 Å and 1 C at 1.48 Å", "C15": "1 O at 1.35 Å and 2 C at 1.40 Å", "H1, H2, H3, H4, H5, H6, H7, H8, H9, H10, H11, H12, H13 and H14": "1 C at 1.08 to 1.09 Å", "O": "2 C at 1.35 and 1.42 Å (117° apart)", "N1": "3 C (1 at 1.37, 1 at 1.39 and 1 at 1.42 Å)", "N2": "1 C at 1.16 Å"}, "lowest_mixture_of_other_formulas": [{"formula": "C", "share_of_atoms": 0.456}, {"formula": "CH4", "space_group": "I-43m", "share_of_atoms": 0.221, "formation_energy_eV_per_atom": -0.258, "structure_is_from": "the Materials Project"}, {"formula": "NH3·H2O", "space_group": "Pbca", "share_of_atoms": 0.206, "formation_energy_eV_per_atom": -0.675}, {"formula": "NH3", "space_group": "P2_13", "share_of_atoms": 0.118, "formation_energy_eV_per_atom": -0.365, "structure_is_from": "the Materials Project"}], "energy_above_that_mixture_meV_per_atom": 205}, "structure": {"cell": {"a": 7.586, "b": 9.4, "c": 9.575, "alpha": 94.69, "beta": 96.58, "gamma": 106.46}, "sites": [["C", "2i", 0.0107, 0.4332, 0.2062], ["C", "2i", 0.0397, 0.5392, 0.323], ["C", "2i", 0.071, 0.3061, 0.0141], ["C", "2i", 0.1022, 0.7717, 0.9548], ["C", "2i", 0.1448, 0.4377, 0.1148], ["C", "2i", 0.1419, 0.2025, 0.4749], ["C", "2i", 0.1574, 0.2592, 0.9053], ["C", "2i", 0.2072, 0.6524, 0.347], ["C", "2i", 0.2354, 0.9092, 0.0334], ["C", "2i", 0.2954, 0.7423, 0.7677], ["C", "2i", 0.3103, 0.5543, 0.1388], ["C", "2i", 0.3424, 0.8848, 0.7243], ["C", "2i", 0.3407, 0.66, 0.2557], ["C", "2i", 0.3999, 0.6464, 0.7384], ["C", "2i", 0.3988, 0.1648, 0.3741], ["C", "2i", 0.4483, 0.3086, 0.3338], ["C", "2i", 0.4955, 0.9309, 0.6556], ["H", "2i", 0.0639, 0.4672, 0.6069], ["H", "2i", 0.0341, 0.1384, 0.53], ["H", "2i", 0.0798, 0.2344, 0.3781], ["H", "2i", 0.1939, 0.9298, 0.1365], ["H", "2i", 0.2255, 0.3024, 0.5449], ["H", "2i", 0.2351, 0.736, 0.4382], ["H", "2i", 0.2429, 1.0075, 0.978], ["H", "2i", 0.2605, 0.96, 0.7436], ["H", "2i", 0.375, 0.8969, 0.0501], ["H", "2i", 0.3633, 0.5355, 0.7718], ["H", "2i", 0.37, 0.3857, 0.3558], ["H", "2i", 0.4152, 0.5615, 0.0694], ["H", "2i", 0.4715, 0.748, 0.2763], ["H", "2i", 0.4649, 0.9585, 0.3772], ["O", "2i", 0.2523, 0.1077, 0.4422], ["N", "2i", 0.1382, 0.6946, 0.8389], ["N", "2i", 0.2322, 0.2189, 0.8176]], "relaxed_in": "r²SCAN+rVV10", "before_relaxation": {"source": "a measured one from the Crystallography Open Database", "space_group": "P-1", "cell": {"a": 7.738, "b": 9.46, "c": 9.798, "alpha": 95.98, "beta": 95.46, "gamma": 106.3}, "sites": [["C", "2i", 0.0133, 0.4298, 0.2035], ["C", "2i", 0.0412, 0.5353, 0.3204], ["C", "2i", 0.07, 0.3047, 0.0107], ["C", "2i", 0.098, 0.7727, 0.9593], ["C", "2i", 0.1435, 0.4348, 0.1122], ["C", "2i", 0.153, 0.203, 0.4657], ["C", "2i", 0.1561, 0.2593, 0.8987], ["C", "2i", 0.2046, 0.6472, 0.3437], ["C", "2i", 0.2291, 0.9106, 0.0369], ["C", "2i", 0.2894, 0.7436, 0.7713], ["C", "2i", 0.3064, 0.5504, 0.137], ["C", "2i", 0.3314, 0.8825, 0.7249], ["C", "2i", 0.3358, 0.6545, 0.2529], ["C", "2i", 0.3957, 0.6505, 0.746], ["C", "2i", 0.4111, 0.1662, 0.3681], ["C", "2i", 0.4545, 0.3059, 0.3245], ["C", "2i", 0.4815, 0.9272, 0.6571], ["H", "2i", 0.0482, 0.4695, 0.6186], ["H", "2i", 0.0548, 0.1508, 0.5148], ["H", "2i", 0.101, 0.2268, 0.3789], ["H", "2i", 0.192, 0.931, 0.128], ["H", "2i", 0.2259, 0.295, 0.5237], ["H", "2i", 0.2285, 0.7206, 0.4226], ["H", "2i", 0.2311, 0.9943, 0.9852], ["H", "2i", 0.257, 0.9457, 0.74], ["H", "2i", 0.3506, 0.8976, 0.0486], ["H", "2i", 0.3661, 0.5558, 0.7771], ["H", "2i", 0.3827, 0.3707, 0.3427], ["H", "2i", 0.3949, 0.5571, 0.0752], ["H", "2i", 0.4469, 0.7324, 0.2717], ["H", "2i", 0.4881, 0.9775, 0.3726], ["O", "2i", 0.2657, 0.1098, 0.4359], ["N", "2i", 0.1335, 0.6968, 0.8422], ["N", "2i", 0.2291, 0.2219, 0.8111]]}}, "measured": ["Measured at 113 K: a = 7.738 Å, b = 9.460 Å, c = 9.798 Å, α = 95.98°, β = 95.46° and γ = 106.30° (Yan and Qi, Acta Crystallographica E, 2011; COD 2231484). The relaxed volume is 4.9% smaller. In the measured cell, the relaxed fractional coordinates put every atom but H within 0.13 Å of its measured place, and every H within 0.25 Å. A measured place of H is often rough, above all where it was found with X-rays, which hardly see H and put it too near the atom that it is bonded to."], "notes_on_the_results": {"notes": ["DFT reaches this structure both by itself and after a learned potential has taken the relaxation's first steps. No distortion of lower symmetry was looked for, except any that an order of spins or orbitals brings, so the crystal may be unstable against one.", "The strongest bonds, judged by their lengths, form separate C₁₇H₁₄ON₂ groups, and the shortest contact between those is H–H at 2.15 Å. Between atoms other than H it is C–N at 3.26 Å.", "No moments survive from a start with parallel spins.", "The band gap is indirect, from the zone-boundary point k = (0, 0.5, 0) to a point near k = (0.3, 0.14, 0.01). The least direct gap lies at the zone-boundary point k = (0, 0.5, 0). Here k is in the reciprocal axes of the conventional cell."]}, "run_times": {"relaxation_and_ground_state": ["The learned potential PET-MAD, first guess at the structure, which DFT may not use (68 atoms): 82 s on 4 vCPUs (AMD EPYC).", "r²SCAN+rVV10 single point, 2 runs (68 atoms, 18 k-points, spin-polarised): 13 to 15 s each on 16 vCPUs (AMD EPYC).", "r²SCAN+rVV10 relaxation, 4 runs (68 atoms): from 11 s (18 k-points, 2 steps) to 40 s (18 k-points, 14 steps) on 16 vCPUs, summing to 1.8 min.", "r²SCAN+rVV10 single point with band energies, 3 runs (68 atoms, 18 k-points): from 10 s (bands at 15 k-points) to 17 s (bands at 39 k-points) on 16 vCPUs (AMD EPYC), summing to 43 s.", "Together these used 53 vCPU-minutes."]}}